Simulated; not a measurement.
{"step": "SiCl2F* → SiClF* + Cl*", "face": "HfSi(210)", "about": "Part of a network of reactions for the thermal atomic layer deposition of HfSi on itself. The slab was cut from the crystal at rev-vdW-DF2's lattice (a = 6.878, b = 3.778, c = 5.234 Å), and is 6.0 Å thick, with its lowest 42% of atoms held and Si outermost. In rev-vdW-DF2 it had the lowest surface energy of 39 endings of 9 low-index faces that aren't polar, each in its smallest cell, at chemical potentials midway between those of the film's equilibria with its two neighbouring solids. In rev-vdW-DF2's tests of this slab with Cl, CO and an adatom, a finer k-mesh than the energies' moved an energy of adsorption by up to 0.004 eV (0.2%), a wider cell (where the site was the same) by 0.009 eV (0.5%), and more held layers by 0.07 eV (4.1%), where the percentages are of those energies' mean size.", "method": "Plane-wave PAW DFT in our DFT code. rev-vdW-DF2 made the structures and vibrations, from starts that learned potentials proposed, and r²SCAN+rVV10, optB88-vdW and RPBE are single points on those structures. optB88-vdW is close kin to rev-vdW-DF2, so their agreement shows little, and RPBE has no dispersion, so it binds large fragments too weakly. A star marks what is adsorbed. Each fragment is alone in its cell on a clean face, where a film that grows is crowded and rough. Energies are electronic, with no zero-point energy unless they say so. The slab is Hf24Si24, with its lowest 20 atoms held, in a cell of 1.07 nm² by 22.5 Å, with a dipole correction. Its k-mesh is 2×2 shifted for structures and 3×3 for energies, which are extrapolated from a Gaussian smearing of 0.2 eV. Each energy had a search for lower electronic states. rev-vdW-DF2's also tested for a magnet, and the other methods have spin only where it found one. Wavenumbers are with the slab held still, so by the reduced mass the stretch of a bond to one of its atoms is too low, by up to about half where that atom is much the lighter. Reactants and products are each at their lowest found, and apart, from runs that aren't among those timed here. Atoms count as bonded within 1.22 times the sum of their covalent radii plus 0.1 Å, and hollows of different stacking aren't told apart.", "search": "The learned potential PET-MAD began 18 scans and 40 guesses with the bonds half made, and refined the lowest, which it also tried at 24 other places. Another learned potential climbed from 32 copies of the lowest tops. DFT tried 4 of the lowest paths, and a lower one may exist. Moves between sites and conformers are taken to be faster than the step. One calculator jumped between all these structures, which is the likely cause of any warning on its trajectory's energy.", "known_errors": ["Against 15 barriers of small molecules on Ru, Rh, Ir and NiAl, derived from measurements (three are those of functionals that match molecular beams, one of them RPBE), the mean absolute error was 0.41 eV (46% of the mean size) in rev-vdW-DF2, 0.50 (55%) in r²SCAN+rVV10, 0.35 (39%) in optB88-vdW and 0.16 (18%) in RPBE. On average rev-vdW-DF2 put the 7 from the gas 0.56 eV (77%) too low, the 5 splittings on the surface 0.29 eV (31%) too low and the 3 recombinations 0.28 eV (22%) too high. In rev-vdW-DF2, 29 differences between them of over 0.2 eV (0.87 on average) were 58% off, and 86% had the right sign. So rev-vdW-DF2 missed our pass mark (0.2 eV and 25%, with differences under 50% off and 85% right in sign). RPBE met it. Trends between faces are barely tested. No measured case had a halogen, a precursor or a large ligand, or was on Mo or a silicide.", "A random 162 steps were searched again on PET-MAD alone, about three times as hard and from another seed. In rev-vdW-DF2 its top was over 0.1 eV lower (about 14% of a typical barrier) in 24, and that much higher in 11. Only 10 of the lower ones were converged saddles that lead to the products, and those were at most 0.5 eV lower.", "As a test of the program alone, VASP made r²SCAN+rVV10 single points on the same structures for 1099 steps of smaller fragments without spin. Its barriers differed from our DFT code's by a mean 0.004 eV (0.6% of their mean size), and by at most 0.03."], "outcome": "The top is a saddle that was converged on DFT's forces, with a negative curvature along its mode. DFT relaxations from its two sides gave the structures before and after it. Those could stop at 0.05 eV/Å, so either may be a shelf and no true minimum.", "top_above_the_reactants_eV": {"rev-vdW-DF2": 0.1, "r²SCAN+rVV10": 0.14, "optB88-vdW": 0.09, "RPBE": 0.08, "range": "0.06 eV, 59% of their mean size (0.05 eV without RPBE)"}, "reaction_energy_eV": {"rev-vdW-DF2": -0.06, "r²SCAN+rVV10": -0.1, "optB88-vdW": -0.08, "RPBE": -0.2, "range": "0.14 eV, 127% of their mean size (0.04 eV without RPBE)", "signs": "agree"}, "rates": {"about": "By transition-state theory, at kT/h over the highest in free energy of the top and the two sides, with no tunnelling, diffusion or count of equivalent paths. Where two fragments meet, a constant is per site, and is to be multiplied by both coverages. The adsorbate's atoms vibrate harmonically on a rigid slab, with imaginary modes and those under 50 cm⁻¹ raised to that, which understates the entropy of what is loosely bound.", "°C": [200, 300, 400], "forward": {"rev-vdW-DF2_zero_point_change_to_the_top_eV": -0.01, "rev-vdW-DF2_prefactor_over_the_top_at_300_°C_per_s": "7.0e+12", "log10_rate_constant_per_s": {"rev-vdW-DF2": [11.9, 12.1, 12.2], "r²SCAN+rVV10": [11.5, 11.7, 11.9], "optB88-vdW": [12.0, 12.2, 12.3], "RPBE": [12.1, 12.2, 12.3], "range": [0.6, 0.5, 0.4], "range_without_RPBE": [0.5, 0.5, 0.4]}}, "backward": {"rev-vdW-DF2_zero_point_change_to_the_top_eV": -0.01, "rev-vdW-DF2_prefactor_over_the_top_at_300_°C_per_s": "2.5e+12", "log10_rate_constant_per_s": {"rev-vdW-DF2": [10.7, 11.0, 11.2], "r²SCAN+rVV10": [9.9, 10.3, 10.7], "optB88-vdW": [10.7, 11.0, 11.2], "RPBE": [9.4, 10.0, 10.3], "range": [1.3, 1.0, 0.9], "range_without_RPBE": [0.8, 0.7, 0.5]}}}, "in_rev-vdW-DF2": {"apart": {"SiCl2F*": "Si to 1 Hf; Cl to 1 Hf (×2)", "Cl*": "Cl to 1 Hf", "SiClF*": "Si to 2 Hf and 1 Si; Cl to 1 Hf"}, "along_the_path": {"before": {"eV_against_the_top_on_the_structures_mesh": -0.1, "parting_Si2–Cl3_Å": 2.31, "bonded": "Si to 1 Hf; Cl to 1 Hf (×2)"}, "top": {"eV_against_the_top_on_the_structures_mesh": 0.0, "parting_Si2–Cl3_Å": 2.98, "bonded": "Si to 1 Hf; Cl to 1 Hf (×2)"}, "after": {"eV_against_the_top_on_the_structures_mesh": -0.09, "parting_Si2–Cl3_Å": 3.95, "bonded": "Si to 2 Hf and 1 Si; Cl to 1 Hf (×2)"}}, "at_the_top": {"bonds_to_the_slab_Å": {"Si2–Hf(s)": [2.55], "Cl3–Hf(s)": [2.43], "Cl4–Hf(s)": [2.71]}, "own_bonds_Å": {"F1–Si2": 1.61, "Si2–Cl4": 2.23}, "bader_charge_e": -0.95, "bader_charges_e": {"F1": -0.85, "Si2": 1.26, "Cl3": -0.64, "Cl4": -0.71}, "work_function_eV": {"clean": 4.4, "with_it": 5.03}, "d_band_centre_of_the_bonded_atoms_when_clean_eV": 1.4, "largest_move_of_a_slab_atom_Å": 0.31, "wavenumbers_cm-1": "67i 55 73 80 96 155 174 182 246 279 368 832", "structure_Å": "F1 0.00 0.00 3.06; Si2 -0.55 -0.49 1.63; Cl3 -3.16 0.79 2.23; Cl4 -1.20 -2.52 2.28; Hf(s) -0.29 0.00 -0.87; Hf(s) -3.29 1.32 -0.14; Hf(s) -0.94 -3.27 -0.31"}}, "run_times": ["a search for a fragment's poses with the learned potential PET-MAD (52 atoms): 177 s on 16 vCPUs (Intel Xeon).", "a search for a step's saddles with the learned potential PET-MAD (52 atoms): 355 s on 16 vCPUs (Intel Xeon).", "rev-vdW-DF2 search for a saddle and its ends in our DFT code, with the learned potential PET-MAD choosing the steps, 2 runs (52 atoms): 254 to 488 s each on 16 vCPUs (AMD EPYC, Intel Xeon).", "rev-vdW-DF2 relaxation of a slab in our DFT code (48 atoms): 69 s on 16 vCPUs (Intel Xeon).", "rev-vdW-DF2 single point on a slab in our DFT code, with a search for lower electronic states, 3 runs (48 to 52 atoms): 25 to 248 s each on 16 vCPUs (AMD EPYC, Intel Xeon).", "r²SCAN+rVV10 single point on a slab in our DFT code, with a search for lower electronic states, 2 runs (48 to 52 atoms): 90 to 247 s each on 16 vCPUs (AMD EPYC).", "optB88-vdW single point on a slab in our DFT code, with a search for lower electronic states, 2 runs (48 to 52 atoms): 50 to 64 s each on 16 vCPUs (AMD EPYC).", "RPBE single point on a slab in our DFT code, with a search for lower electronic states, 2 runs (48 to 52 atoms): 24 to 59 s each on 16 vCPUs (AMD EPYC, Intel Xeon).", "searches for saddles and their ends with a learned potential, and not DFT (52 atoms): 15 s on one shared H100.", "rev-vdW-DF2 force constants of an adsorbate by finite differences in our DFT code (52 atoms): 303 s on 16 vCPUs (Intel Xeon)."]}